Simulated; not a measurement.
{"formula": "LaOF", "space_group": "R-3m", "property": "quasiparticle band gap", "method": {"name": "G₀W₀ from r²SCAN with the DFT code's correction for the incomplete basis and the self-energy's off-diagonal terms, without phonons or spin–orbit coupling, but for the values that name the coupling", "program": "The DFT code, with the basis correction and the off-diagonal terms from", "known_error": "In our tests on 3 compounds of La or Th, G₀W₀ from r²SCAN with the basis correction and the off-diagonal terms missed 3 measured band gaps by 0.4 eV on average (by 7% in the median) and by 0.6 at worst, and was always too wide. Spin–orbit coupling was included in those tests."}, "notes": ["For the gap with spin–orbit coupling, each band edge is moved as the coupling moves it in r²SCAN.", "Excitons absorb light below this gap: by some tens of meV in a covalent semiconductor, by up to several tenths of an eV in an oxide, and by 1 to 4 eV where molecular ions or separate groups, such as NO₂⁻ or VO₄³⁻, hold them.", "Coordinates of k are in the reciprocal axes of the conventional cell."], "structure": {"cell": {"a": 4.049, "c": 20.224}, "sites": [["La", "6c", 0, 0, 0.2419], ["O", "6c", 0, 0, 0.1228], ["F", "6c", 0, 0, 0.3706]], "relaxed_in": "r²SCAN", "starting_structure": "a calculated one from the Materials Project"}, "values": {"band_gap_eV": 6.56, "gap_type": "direct", "valence_top_at": "near k = (0.33, 0.33, 0)", "conduction_bottom_at": "near k = (0.33, 0.33, 0)", "least_direct_gap_eV": 6.56, "numerical_error_eV": 0.28, "quasiparticle_weight_at_valence_top": 0.77, "quasiparticle_weight_at_conduction_bottom": 0.82, "gap_between_the_same_states_in_r²SCAN_eV": 4.67, "gap_between_the_same_states_with_bare_exchange_eV": 15.5, "band_gap_with_spin_orbit_eV": 6.56, "least_direct_gap_with_spin_orbit_eV": 6.56}, "ground_state": {"method": "r²SCAN", "program": "dft", "energy_above_hull_meV_per_atom": 0, "band_gap_eV": 4.67, "magnetic_order": "none"}, "notes_on_the_results": {"notes": ["On 64 k-points, with the screening and the empty bands cut off at 100 eV, G₀W₀'s gap is an unconverged 6.76 eV between the two states that form the edges with the basis correction, but before the bands mix. Extrapolating the mesh, from 32 and 64 points, changes that by −0.01 eV. The DFT code's own correction for the incomplete basis, taken from two further runs on that finer mesh, one without it and one with it and with the program's own choice of bands and screening cutoff, changes it by +0.16 eV. The self-energy's off-diagonal terms, which let the bands mix, are from one more run on that mesh, with more bands, and change the gap by −0.35 eV. An edge lies between the mesh's points, where the correction is interpolated. The numerical error is about ±0.28 eV, mostly from the basis. The basis's share of that error isn't measured for this crystal, but is taken as 40% of the correction, and at least 0.25 eV. That of the mixing is taken as 1% of the gap.", "r²SCAN can mix the empty f levels of La with the d levels, which the off-diagonal terms can undo.", "The weights Z, the gaps between the same states and any remark on the bands' order are for the states before they mix.", "The compact f levels of La converge very slowly with the basis in GW, so where they form a band edge, the gap rests on the DFT code's correction for that basis, and may be off by a few tenths of an eV.", "Spin–orbit coupling changes r²SCAN's gap by under 0.02 eV.", "The quasiparticle equation is linearised, but for the off-diagonal terms' effect, which is the difference between its roots with and without them. The weights Z are from the runs without the basis correction.", "The DFT code gives the quasiparticle levels and their correction for the basis, and our own scripts extrapolate them in k-points and interpolate them onto a denser mesh of k-points."]}, "run_times": {"this_property": ["G₀W₀@r²SCAN quasiparticle energies with their ground state, 2 runs (6 atoms, 241 bands, 100 eV screening cutoff): 9 s (32 k-points) and 18 s (64 k-points) on 4 vCPUs (AMD EPYC).", "r²SCAN single point with band energies, 2 runs (6 atoms, 108 k-points): 4 s (bands at 10 k-points) and 4 s (bands at 1 k-point) on 4 vCPUs (AMD EPYC).", "G₀W₀@r²SCAN quasiparticle energies without the basis correction, with their ground state (6 atoms, 64 k-points, 241 bands, 100 eV screening cutoff): 22 s on 4 vCPUs (Intel Xeon).", "G₀W₀@r²SCAN quasiparticle energies with the basis correction, with their ground state (6 atoms, 64 k-points, 192 bands, 101 eV screening cutoff): 24 s on 4 vCPUs (Intel Xeon).", "G₀W₀@r²SCAN quasiparticle energies with the basis correction and off-diagonal terms, with their ground state (6 atoms, 64 k-points, 232 bands, 101 eV screening cutoff): 2.9 min on 4 vCPUs (Intel Xeon).", "r²SCAN+SOC single point with band energies (6 atoms, 108 k-points, with a search for the band edges over many further k-points): 7 s on 16 vCPUs (AMD EPYC).", "Together these used 19 vCPU-minutes."]}}